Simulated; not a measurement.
{"formula": "CaTi4(PO4)6", "space_group": "R-3", "property": "surface energy and band edges", "of": {"face": "(0 1 -1 2)", "terminations": ["CaO (out of CaO2), with O at 0.15 Å beneath it as cut", "O (out of CaO2), with O at 0.15 Å beneath it as cut"]}, "method": {"name": "r²SCAN on a slab", "program": "dft"}, "notes": ["The cut shares one plane's atoms unevenly between the two sides, and a face that ends in a whole plane can have very different values.", "The cut breaks 5.4 Ti–O (1.91 to 2.02 Å) and 4.1 Ca–O (2.43 Å) bonds per nm², for the two new faces together.", "The slab's two sides differ, so its energy and stress are their means, and any pair of numbers is in the order of the terminations.", "The slab is bare and stoichiometric. A learned potential (PET-OMat) chose its cut.", "The remaining notes are on the crystal's structure and ground state.", "In a wide-gap oxide of Ti, V, Nb, Ta, Mo or W, the gap in r²SCAN is typically 0 to 15% below the measured edge of absorption, by our tests."], "caution": "Some of these results are doubtful; see the notes after them.", "values": {"mean_surface_energy_J_per_m2": null, "ionisation_energy_eV": null, "electron_affinity_eV": null}, "structure": {"cell": {"a": 8.402, "c": 22.045}, "sites": [["Ca", "3a", 0, 0, 0], ["Ti", "6c", 0, 0, 0.1479], ["Ti", "6c", 0, 0, 0.3583], ["P", "18f", 0.0055, 0.2873, 0.7477], ["O", "18f", 0.0015, 0.812, 0.1929], ["O", "18f", -0.0089, 0.8171, 0.9135], ["O", "18f", 0.0666, 0.2134, 0.6949], ["O", "18f", 0.0672, 0.2165, 0.4047]], "relaxed_in": "r²SCAN", "starting_structure": "a calculated one from the Materials Project", "slab": {"atoms": 105, "thickness_A": 18.2, "surface_cell": {"a": 8.4, "b": 8.81, "gamma": 90.0}}}, "ground_state": {"method": "r²SCAN", "program": "dft", "energy_above_hull_meV_per_atom": 0, "magnetic_order": "none"}, "notes_on_the_results": {"notes": ["As cut, the slab has an electric field inside, from a polar cut or from charge that passes between its sides, and it wasn't relaxed. Another termination of this face needn't have one. Such a field tilts a slab's levels, and makes its energy depend on its thickness. So its figures are unreliable, and none is given as a value."], "on_the_method": {"known_error": "None applies, since it gives no value."}}, "run_times": {"this_property": ["The learned potential PET-OMat, first guess at the structure, which DFT may not use (35 atoms): 9 s on 4 vCPUs (Intel Xeon).", "The learned potential PET-OMat, screening and relaxations of candidate slabs, 4 runs: from 2.5 min (at most 128 atoms, 1 face) to 12 min (at most 128 atoms, 9 faces) on 16 vCPUs (AMD EPYC), summing to 31 min.", "r²SCAN relaxation in a fixed cell, 7 runs (4 k-points, cell with vacuum): from 22 s (70 atoms, 10 steps) to 2.2 min (175 atoms, 7 steps) on 16 vCPUs (AMD EPYC), summing to 6.3 min.", "r²SCAN single point, 12 runs: from 7 s (70 atoms, 4 k-points, cell with vacuum) to 6.0 min (105 atoms, 49 k-points, cell with vacuum) on 16 vCPUs (AMD EPYC), summing to 13 min.", "r²SCAN single point, 4 runs: from 28 s (70 atoms, 4 k-points, cell with vacuum) to 34 s (35 atoms, 36 k-points) on 4 vCPUs (AMD EPYC), summing to 2.0 min.", "r²SCAN single point with band energies, 3 runs (cell with vacuum): from 37 s (105 atoms, 9 k-points, bands at 8 k-points) to 3.3 min (175 atoms, 6 k-points, bands at 17 k-points) on 16 vCPUs (AMD EPYC), summing to 4.5 min.", "r²SCAN single point with band energies (35 atoms, 16 k-points, bands at 1 k-point): 8 s on 4 vCPUs (AMD EPYC).", "HSE06 single point with band energies (35 atoms, 16 k-points, bands at 1 k-point): 29 s on 16 vCPUs (AMD EPYC).", "HSE06 single point, 3 runs (cell with vacuum): from 43 s (70 atoms, 4 k-points) to 2.0 min (105 atoms, 2 k-points) on 16 vCPUs (AMD EPYC), summing to 3.5 min.", "Together these used 16 vCPU-hours.", "These runs were for 5 cuts of its faces together."]}}